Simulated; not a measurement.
{"formula": "RbBr", "space_group": "Fm-3m", "property": "a first look at the mean thermal expansion and, from orthorhombic up, each axis's", "method": {"name": "quasi-harmonic phonons in a learned potential, starting from the crystal as relaxed in r²SCAN+rVV10", "program": "the learned potential PET-OMAD", "settings": {"potential": "PET-OMAD"}, "run_in": "PET-OMAD", "by_quantity": ["bulk modulus: PET-OMAD, Reuss's bound at 300 K, on a structure that the potential relaxed and DFT didn't", "Grüneisen parameter, linear thermal expansion: PET-OMAD, quasi-harmonic to first order, on a structure that the potential relaxed and DFT didn't, at 300 K", "heat capacity: PET-OMAD, quasi-harmonic to first order, at constant pressure, on a structure that the potential relaxed and DFT didn't, at 300 K"], "in_general": "The potential, not DFT, relaxes the crystal, whose phonons are calculated with it pulled and pushed. Grüneisen's relation gives the expansion, at the volume of 0 K. A potential's phonons can change erratically with strain. Which axis expands most is often wrong. The potential gives the forces and stresses. Our own scripts relax the crystal and take its compliance and force constants by finite differences, phonopy interpolates those, and the scripts sum over the modes.", "caveats": ["This first-order formula was chosen here over the full quasi-harmonic one because it matched measured expansions better, and this crystal may have been among those compared."]}, "values": {"mean_linear_thermal_expansion_at_300_K_by_a_learned_potential_in_10⁻⁶/K": 39.8, "mean_linear_thermal_expansion_from_300_to_1000_K_by_a_learned_potential_in_10⁻⁶/K": null, "mean_Grüneisen_parameter_at_300_K_by_a_learned_potential": 1.57, "thermal_pressure_coefficient_at_300_K_by_a_learned_potential_in_MPa/K": 1.6, "Reuss_bulk_modulus_at_300_K_by_a_learned_potential_in_GPa": "11.5 (and 13.8 at 0 K without vibrations)", "heat_capacity_at_constant_pressure_at_300_K_by_a_learned_potential_in_J/(K·mol_of_atoms)": 26.1, "thermal_expansion_along_a_at_300_K_by_a_learned_potential_in_10⁻⁶/K": 39.8, "thermal_expansion_along_b_at_300_K_by_a_learned_potential_in_10⁻⁶/K": 39.8, "thermal_expansion_along_c_at_300_K_by_a_learned_potential_in_10⁻⁶/K": 39.8}, "structure": {"cell": {"a": 6.847}, "sites": [["Rb", "4a", 0, 0, 0], ["Br", "4b", 0.5, 0.5, 0.5]], "relaxed_in": "r²SCAN+rVV10", "starting_structure": "a measured one from the Crystallography Open Database"}, "notes_on_the_results": {"notes": ["Thermal expansion, quasi-harmonic to first order, in the learned potential PET-OMAD, which learned PBEsol. The potential itself relaxed the crystal, to 40.12 Å³ per atom, and every value here is for that structure, which DFT didn't relax. The phonons are on a dense mesh, with the crystal pulled and pushed a little. It leaves out electrons, spins, defects, melting and other changes of phase, and any anharmonicity beyond the modes' shift with strain.", "At 300 K the mean linear coefficient is 39.8 × 10⁻⁶/K. The mean coefficient is 36.4 at 100 K, 39.3 at 200 K and 40.0 at 400 K. By 500 K its mean length has changed by over 1.7%, beyond which this first-order theory isn't trusted. At face value, and if the crystal stays solid, it gives an average of 40.2 from 300 to 1000 K, which isn't counted as a result. The modes and the stiffness are kept as at 0 K, so a real crystal's coefficient usually rises further when hot.", "At 300 K the coefficient is the mean Grüneisen parameter, 1.57, times the heat capacity, 1.02 J/(K cm³), over three times the bulk modulus, 13.4 GPa by Reuss's bound, all at the volume that zero-point motion gives at 0 K. The first two multiply to the thermal pressure coefficient, by which the pressure rises at fixed volume: 1.60 MPa/K.", "The lowest third of the modes, at 43 cm⁻¹ on average and with 55% of their kinetic energy on Rb, have a Grüneisen parameter of 0.50, and add 4.3 × 10⁻⁶/K to the mean coefficient. For the middle third (71 cm⁻¹, 55% on Br) those are 1.97 and 16.6, and for the highest (88 cm⁻¹, 50% on Rb) 2.25 and 18.9.", "Zero-point motion changes the static crystal's volume by +0.66%, and warming to 300 K by a further +3.05%. That takes the bulk modulus from the static crystal's 13.8 GPa to 11.5. The heat capacity at 300 K is 24.7 J/(K·mol of atoms) at constant volume, and 26.1 at constant pressure."]}, "run_times": {"this_calculation": ["The learned potential PET-OMAD, relaxation (2 atoms): 9 s on 4 vCPUs (AMD EPYC).", "The learned potential PET-OMAD, relaxation, and quasi-harmonic phonons in supercells (2-atom unit cell): 21 s on 4 vCPUs (AMD EPYC).", "Together these used 2.0 vCPU-minutes."]}}